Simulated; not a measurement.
{"material": "amorphous Al₆₀Ca₄₀ oxynitride with 32% N", "family": "silicate glasses and oxynitrides", "design": {"base": "Al", "second": "Ca", "second_percent": 40, "third": null, "third_percent": 0, "fourth": null, "fourth_percent": 0, "nitrogen": 32}, "nominal_atomic_percent": {"Al": 28.29, "Ca": 18.86, "N": 16.91, "O": 35.93}, "method": "One cell of this glass, which learned potentials quenched from the melt and DFT then relaxed. One cell's values scatter about the glass's. Springs kept the hot anions from pairing. So fast a quench leaves more disorder than a real glass has, and the composition may really crystallise or unmix. VASP then calculated the cells in r²SCAN+rVV10 at one k-point, without spin. A cell counts as relaxed if no force is over 0.15 eV/Å. A learned potential proposes how the ions follow a strain or a field, and directions in which it slides are pinned. That can leave one cell's modulus a fifth too high. The moduli are Voigt's averages, an upper bound. Neighbours are counted within 1.32 times the cation's usual distance to its three nearest anions, and their means are over the cations. The mean bond length averages each kind of bond's median. The formation energy is from the elements' crystals and molecules, whose runs had their own cutoff and k-meshes, with no correction. The electrons' responses are plain r²SCAN's. The spectrum is of independent electrons on a finer mesh, with the empty bands raised by HSE06's shift. Tauc's line is fitted where α is 30,000 to 200,000 per cm, and no gap is given where it ends well below the cells' lowest transitions. The index is at 633 nm, from ε∞ in a finite field, with that spectrum's dispersion.", "check_against_measurements": {"summary": "Against measurements on dense films and bulk glasses of oxides and oxynitrides, this method's mean error, and its root-mean-square error in a change, were: density 1% low and 5% (45 cases); Young's modulus 18% low and 21% (29 cases); index 1% high and 3% (34 cases); dielectric constant κ 3% low and 37% (76 cases); Tauc gap 13% low and 23% (31 cases, and 1 with no value). Over amorphous materials of all sorts, they were 1% high and 2% for 50 bond lengths, and 1% high and 13% for 53 coordination numbers. No formation energy or thermal conductivity was compared.", "properties": {"density": {"bar": "met", "least_change_taken_as_resolved": "12%"}, "Young's modulus": {"bar": "missed, with an error in a change of 21% (23% among films), against a bar of 11% and 64% for predicting no change", "least_change_taken_as_resolved": "26%"}, "refractive index": {"bar": "missed, with an error in a change of 4.1% among films, against a bar of 3.5% and 19% for predicting no change", "least_change_taken_as_resolved": "7%"}, "dielectric constant κ": {"bar": "missed, with an error in a change of 37% (45% among films), against a bar of 15% and 90% for predicting no change", "least_change_taken_as_resolved": "45%"}, "Tauc gap": {"bar": "missed, with an error in a change of 23%, against a bar of 9% and 39% for predicting no change", "least_change_taken_as_resolved": "26%"}, "mean bond length": {"bar": "missed, with an error in a change of 2.7% among films, against a bar of 2% and 22% for predicting no change", "least_change_taken_as_resolved": "4%"}, "mean coordination number": {"bar": "missed, with an error in a change of 13% (15% among films), against a bar of 10% and 69% for predicting no change", "least_change_taken_as_resolved": "17%"}}}, "atoms_in_the_cell": {"Al": 29, "Ca": 19, "N": 17, "O": 37}, "density_g_per_cm3": 2.987, "youngs_modulus_gpa": 108.955, "mean_coordination": 4.792, "mean_bond_length_angstrom": 2.108, "formation_energy_ev_per_atom": -2.607, "static_dielectric_constant": 12.052, "refractive_index": 1.857, "tauc_gap_ev": 4.257, "bulk_modulus_gpa": 95.521, "shear_modulus_gpa": 41.589, "electronic_dielectric_constant": 3.345, "hse06_gap_between_levels_at_gamma_ev": 3.366, "failures": [], "structure_from_the_learned_potential": {"cubic_cell_side_angstrom": 10.987, "positions_angstrom": {"Al": [[8.517, 9.842, 0.993], [10.271, 3.116, 0.373], [6.287, 4.067, 9.025], [8.641, 5.467, 10.12], [3.759, 4.366, 9.247], [7.047, 1.813, 4.159], [1.089, 10.179, 3.764], [9.937, 1.352, 2.971], [5.493, 1.251, 2.27], [1.514, 2.653, 10.102], [6.65, 9.607, 3.505], [0.908, 5.731, 10.095], [8.108, 7.178, 1.513], [7.115, 9.706, 9.014], [2.606, 1.578, 8.09], [5.552, 8.935, 0.744], [10.358, 1.079, 8.431], [4.798, 5.815, 6.532], [0.389, 8.585, 0.897], [5.398, 5.759, 1.086], [7.2, 1.66, 7.439], [1.247, 9.864, 8.844], [10.942, 8.807, 6.788], [4.864, 3.127, 6.421], [2.265, 6.735, 7.749], [3.821, 8.713, 3.164], [3.233, 5.424, 3.676], [9.04, 3.1, 5.606], [10.743, 0.435, 0.212]], "Ca": [[4.976, 0.693, 9.333], [6.235, 4.957, 4.055], [0.475, 5.552, 1.921], [8.432, 4.214, 2.541], [1.652, 2.553, 2.558], [9.689, 8.364, 3.798], [2.588, 8.19, 5.606], [10.169, 3.783, 8.4], [3.983, 0.712, 4.649], [5.622, 7.092, 9.363], [2.879, 10.958, 0.5], [9.202, 10.889, 5.836], [1.825, 3.805, 6.35], [9.622, 8.314, 9.534], [10.798, 5.675, 5.025], [6.291, 8.671, 6.185], [8.222, 6.2, 6.813], [4.409, 3.129, 0.84], [7.693, 1.733, 0.13]], "N": [[8.896, 1.725, 4.41], [4.965, 4.442, 7.749], [2.309, 5.447, 8.974], [0.681, 9.881, 10.635], [7.126, 8.928, 1.812], [1.381, 8.325, 7.83], [9.452, 0.271, 1.592], [6.52, 2.472, 5.911], [0.898, 2.18, 8.331], [3.328, 2.573, 9.67], [0.759, 4.119, 0.002], [3.446, 2.011, 6.524], [6.55, 2.783, 2.598], [5.296, 4.768, 10.437], [9.888, 1.742, 10.135], [6.074, 0.311, 3.699], [10.516, 10.306, 7.882]], "O": [[9.461, 6.404, 2.652], [4.139, 9.515, 1.648], [9.581, 8.404, 0.966], [0.242, 9.55, 5.175], [2.79, 9.892, 4.105], [1.234, 1.486, 0.53], [10.206, 5.937, 9.365], [8.993, 1.879, 7.283], [8.79, 4.102, 0.22], [4.263, 5.004, 2.283], [3.701, 1.602, 2.481], [5.494, 0.983, 0.511], [10.54, 3.863, 6.225], [5.247, 8.701, 4.186], [2.741, 10.904, 8.799], [7.446, 8.2, 8.168], [7.922, 9.346, 4.735], [5.003, 7.316, 0.472], [5.632, 9.462, 9.984], [1.752, 6.099, 6.154], [8.445, 4.647, 4.928], [0.603, 0.845, 3.533], [6.644, 2.326, 8.997], [4.015, 7.226, 7.249], [0.716, 8.973, 2.564], [1.654, 4.622, 3.637], [6.794, 10.918, 7.738], [7.835, 4.854, 8.662], [8.256, 10.148, 10.243], [6.273, 6.437, 5.88], [4.173, 4.752, 5.166], [7.895, 6.878, 10.729], [0.925, 7.008, 0.339], [10.326, 2.952, 2.163], [3.074, 7.172, 3.611], [6.883, 5.932, 2.064], [9.928, 7.49, 6.125]]}}, "structure_relaxed_by_dft": {"cubic_cell_side_angstrom": 10.969, "positions_angstrom": {"Al": [[8.495, 9.827, 0.987], [10.253, 3.121, 0.378], [6.286, 4.063, 9.004], [8.628, 5.473, 10.098], [3.759, 4.355, 9.236], [7.04, 1.81, 4.149], [1.078, 10.161, 3.759], [9.921, 1.35, 2.964], [5.483, 1.237, 2.272], [1.518, 2.658, 10.091], [6.62, 9.575, 3.506], [0.919, 5.73, 10.082], [8.093, 7.172, 1.509], [7.105, 9.687, 8.988], [2.597, 1.571, 8.089], [5.531, 8.926, 0.734], [10.332, 1.08, 8.42], [4.79, 5.805, 6.518], [0.386, 8.576, 0.897], [5.391, 5.752, 1.088], [7.181, 1.661, 7.411], [1.246, 9.85, 8.831], [10.928, 8.798, 6.775], [4.85, 3.124, 6.412], [2.274, 6.728, 7.738], [3.789, 8.689, 3.148], [3.223, 5.407, 3.68], [9.059, 3.082, 5.602], [10.718, 0.441, 0.213]], "Ca": [[4.975, 0.693, 9.31], [6.229, 4.918, 4.052], [0.495, 5.559, 1.925], [8.423, 4.221, 2.536], [1.652, 2.552, 2.546], [9.665, 8.344, 3.795], [2.597, 8.181, 5.603], [10.15, 3.78, 8.405], [3.977, 0.705, 4.651], [5.629, 7.074, 9.347], [2.885, 0.002, 0.499], [9.144, 10.844, 5.841], [1.819, 3.791, 6.341], [9.61, 8.309, 9.511], [10.797, 5.662, 5.009], [6.254, 8.641, 6.183], [8.219, 6.187, 6.78], [4.426, 3.122, 0.847], [7.676, 1.735, 0.139]], "N": [[8.888, 1.705, 4.411], [4.959, 4.437, 7.739], [2.317, 5.438, 8.962], [0.665, 9.872, 10.614], [7.107, 8.91, 1.809], [1.391, 8.316, 7.811], [9.422, 0.277, 1.585], [6.491, 2.467, 5.888], [0.895, 2.184, 8.324], [3.331, 2.564, 9.664], [0.765, 4.12, 0.008], [3.439, 2.006, 6.528], [6.542, 2.776, 2.58], [5.305, 4.761, 10.424], [9.864, 1.75, 10.118], [6.064, 0.303, 3.704], [10.495, 10.291, 7.872]], "O": [[9.454, 6.391, 2.634], [4.121, 9.501, 1.64], [9.557, 8.39, 0.96], [0.21, 9.559, 5.164], [2.776, 9.872, 4.097], [1.224, 1.494, 0.531], [10.198, 5.937, 9.357], [8.973, 1.893, 7.259], [8.775, 4.107, 0.216], [4.255, 4.996, 2.283], [3.692, 1.59, 2.472], [5.48, 0.966, 0.51], [10.534, 3.869, 6.235], [5.212, 8.671, 4.179], [2.744, 10.885, 8.801], [7.442, 8.178, 8.148], [7.889, 9.294, 4.73], [4.989, 7.303, 0.47], [5.624, 9.442, 9.956], [1.778, 6.085, 6.14], [8.446, 4.62, 4.914], [0.607, 0.842, 3.5], [6.634, 2.324, 8.97], [4.025, 7.226, 7.234], [0.7, 8.944, 2.57], [1.65, 4.596, 3.646], [6.787, 10.895, 7.71], [7.826, 4.86, 8.639], [8.238, 10.138, 10.222], [6.269, 6.412, 5.861], [4.167, 4.735, 5.157], [7.869, 6.876, 10.708], [0.938, 7.007, 0.338], [10.298, 2.948, 2.16], [3.031, 7.15, 3.592], [6.871, 5.93, 2.07], [9.93, 7.474, 6.102]]}}, "run_times": ["melt and quench on the learned potential PET-MAD-S 1.6 (with VASP's single points, to correct its pressure), 6 runs (97 to 102 atoms): 4,440 to 7,702 s each on 4 vCPUs (AMD EPYC).", "r²SCAN+rVV10 relaxation in VASP, 6 runs (97 to 102 atoms): 341 to 1,500 s each on 16 vCPUs (AMD EPYC, Intel Xeon).", "r²SCAN response to a field in VASP, 4 runs (97 to 102 atoms): 665 to 1,636 s each on 16 vCPUs (AMD EPYC, Intel Xeon).", "r²SCAN+rVV10 force constants in VASP, 4 runs (97 to 102 atoms): 429 to 651 s each on 16 vCPUs (AMD EPYC, Intel Xeon).", "r²SCAN+rVV10 elastic constants in VASP, 6 runs (97 to 102 atoms): 612 to 994 s each on 16 vCPUs (AMD EPYC, Intel Xeon).", "HSE06 levels in VASP, 4 runs (97 to 102 atoms): 125 to 236 s each on 16 vCPUs (AMD EPYC, Intel Xeon).", "r²SCAN optical spectrum in VASP, 4 runs (97 to 102 atoms): 575 to 719 s each on 16 vCPUs (AMD EPYC, Intel Xeon)."]}